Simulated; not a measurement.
{"formula": "Sr4BiAsO", "space_group": "I4mm", "property": "orbital make-up of the electronic states", "method": {"name": "r²SCAN+rVV10, with Löwdin's projections of the states", "program": "our DFT code", "known_error": "In our tests on 61 crystals, our DFT code and VASP agreed within 0.05 eV on a centre and 1 point on a share nine times in ten, but another choice of orbitals often changes a share by 10 to 60% of itself, and typically moves a centre by 0.1 eV, or by 0.3 for an early metal's d and 0.7 for a metal's p."}, "notes": ["Our DFT code projects the states on free atoms' orbitals, made orthogonal by Löwdin's method, and our own script averages over energy, so counts and shares are approximate.", "A shell's centre is the mean energy of the middle 80% of its filled states, over all its element's atoms, and its marks are the means around their 10% and 90% points. Its count includes its share of the bonds, so a formally empty shell has one too.", "What a shell has below the lowest energy that is counted, as in the 2s bands of N, O and F, is left out, so its count can be short.", "Energies are from the valence-band top, and states are counted down to −12 eV, or −17 for Bi 6s and As 4s. A shell may have gaps between its marks, so its centre is a mean and needn't be a level. Weight in a distant band can pull a mark far out, and the centre too.", "The shares of the highest filled and the lowest empty state are means over any states that are degenerate with them. Those within 0.3 eV can differ, since a flatter band nearby can outweigh that state.", "The rest of the states lies in shells that aren't named, such as most elements' outer s, or in no orbital, as between the atoms. Most metals' empty p shells aren't projected on, so their neighbours' counts and shares take in part of that weight.", "The empty d shell of Sr is projected on for the shares, and not for the counts.", "The d shell of Sr is wide enough to take in part of the neighbours' states, so its weight in the filled states can be too high.", "These states are calculated without spin–orbit coupling, which would split Bi 6p.", "The remaining notes are on the crystal's structure and ground state.", "Without spin–orbit coupling, the gap in r²SCAN+rVV10 of a compound of Pb, Bi or Po can be far wider than the real one, as it is in PbTe and Bi₂Te₃.", "With spin–orbit coupling a gap in r²SCAN+rVV10 is usually too narrow, so it needn't be nearer the real one than the gap without."], "structure": {"cell": {"a": 4.888, "c": 17.271}, "sites": [["Sr", "2a", 0, 0, 0], ["Sr", "2a", 0, 0, 0.3514], ["Sr", "4b", 0, 0.5, 0.1586], ["Bi", "2a", 0, 0, 0.8036], ["As", "2a", 0, 0, 0.5315], ["O", "2a", 0, 0, 0.143]], "relaxed_in": "r²SCAN+rVV10", "starting_structure": "a calculated one, made by putting other elements into a structure from the Materials Project or the Crystallography Open Database and relaxing it with the learned potential PET-OMat"}, "values": {"filled_shells": {"Bi 6s": {"electrons_per_atom": 1.8, "centre_eV": -9.65, "lower_mark_eV": -9.8, "upper_mark_eV": -9.5}, "Bi 6p": {"electrons_per_atom": 5.0, "centre_eV": -1.09, "lower_mark_eV": -2.0, "upper_mark_eV": -0.4}, "As 4s": {"electrons_per_atom": 1.8, "centre_eV": -9.2, "lower_mark_eV": -9.3, "upper_mark_eV": -9.2}, "As 4p": {"electrons_per_atom": 5.0, "centre_eV": -1.13, "lower_mark_eV": -1.9, "upper_mark_eV": -0.6}, "O 2p": {"electrons_per_atom": 5.4, "centre_eV": -3.16, "lower_mark_eV": -3.7, "upper_mark_eV": -2.4}}, "shares_within_0.3_eV_of_the_valence_band_top_percent": {"Bi 6p": 56, "As 4p": 23, "Sr 4d": 16, "O 2p": 1, "the rest": 3}, "shares_within_0.3_eV_of_the_conduction_band_bottom_percent": {"Sr 4d": 90, "Bi 6p": 2, "As 4p": 2, "the rest": 6}, "shares_of_the_highest_filled_state_percent": {"Bi 6p": 57, "As 4p": 27, "Sr 4d": 13, "O 2p": 1, "the rest": 2}, "shares_of_the_lowest_empty_state_percent": {"Sr 4d": 96, "the rest": 4}}, "ground_state": {"method": "r²SCAN+rVV10", "program": "our DFT code", "energy_above_hull_meV_per_atom": 0, "magnetic_order": "none"}, "run_times": {"this_property": ["Our DFT code, r²SCAN+rVV10 single point with density of states, 2 runs (7 atoms, 6×6×6 k-mesh, 12×12×12 k-mesh for the density of states): 21 to 22 s each on 16 vCPUs (AMD EPYC).", "Of these, the runs added for the analysis of the shells (methods run: r²SCAN+rVV10) used 5.9 vCPU-minutes.", "Of these, the runs added for the analysis of the band edges (methods run: r²SCAN+rVV10) used 5.6 vCPU-minutes.", "A calculation may also rest on runs that weren't added for it."]}}